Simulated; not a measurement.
{"material": "amorphous SiO₂/largely crystalline HfO₂ with an oxide layer of 75% W and 25% Nb", "family": "dipole layers between amorphous silica and largely crystalline hafnia", "design": {"dopant": "W", "codopant": "Nb", "share": 25}, "added_cations_1e14_per_cm2": {"Nb": 1.81, "W": 5.44}, "method": "Learned potentials made this structure. NEP89 quenched the two films, and PET-MAD relaxed them, and then, with every mass set to 25 u, melted the middle of the stack at 5000 K, held it at 3200 K for 4.5 ps, cooled it to 1400 K in 9 ps and then to 100 K, and relaxed it. r²SCAN at 500 eV (PAW, Γ point, dipole correction) then relaxed it for up to 12 steps, towards 0.12 eV/Å. Atoms tagged 0 stayed where the potentials put them, and those tagged 2 moved as one body. The undoped stacks' and crystalline oxides' values were calculated beforehand in the DFT code, with the same PAW files. A threshold shift is the vacuum step of a blank, which is the same stack with a layer of HfO₂, less this stack's.", "check_against_measurements": "This method missed its check: for six elements, differences between mean shifts were 0.32 V off, where 0.25 was allowed and predicting no change gives 0.44. That supports a large change's direction, and not its size. The other quantities are unchecked. No measured shift was compared for Nb. No measured shift was compared for W.", "limits": "There is no silicon channel, gate metal or fixed charge, and the layer was put at the interface by hand. The potentials have no explicit long-range electrostatics. PET-MAD's energies favour large dipoles more than r²SCAN's do, so it probably exaggerates differences between layers. The slab's free faces can set its gap. The melt's height is fixed by an assumed volume for each oxide, which the added thickness mostly repeats.", "note": "This is one small glass. Its step scatters from glass to glass by 0.6 to 1.2 V, depending on the layer, so only the mean of many is a prediction. A state's shares are as the DFT code divides it among the atoms, and another division would give other shares.", "zero_of_the_shifts": "The blank only adds HfO₂ to HfO₂, which should shift nothing, yet its vacuum step lies 0.26 ± 0.05 V from that of the stack with no layer, for an unknown cause. So the zero of these shifts is unsure by about that much, and those from the blank were mostly more negative than the measured ones. This layer's mean shift is negative from the blank and positive from the stack with no layer, so the calculation doesn't show which way it moves a threshold.", "threshold_shift_of_all_cells_V": {"mean": -0.154, "standard_error": 0.077, "cells": 127, "mean_from_the_stack_with_no_layer": 0.11}, "r2SCAN": {"vacuum_step_hafnia_less_silica_eV": -0.248, "slab_gap_eV": 2.595, "highest_filled_state_shares": {"O": 0.94, "Si": 0.0, "Hf": 0.06, "Nb": 0.0, "W": 0.0}, "lowest_empty_state_shares": {"O": 0.35, "Si": 0.02, "Hf": 0.02, "Nb": 0.02, "W": 0.59}, "threshold_shift_V": -1.018, "largest_force_left_eV_per_angstrom": 0.098, "dopants": {"Nb": {"effective_coordination_number": 4.15, "oxygen_bond_angstrom": 1.884, "share_of_its_oxygens_on_Si": 0.3, "share_of_its_oxygens_on_Hf": 0.6}, "W": {"effective_coordination_number": 4.71, "oxygen_bond_angstrom": 1.848, "share_of_its_oxygens_on_Si": 0.26, "share_of_its_oxygens_on_Hf": 0.48}}, "Si_O_Si_bridges": 42, "oxygens_on_one_Si": 12, "O_O_bonds": 0}, "structure_from_the_learned_potentials": {"cell_angstrom": [10.5, 10.5, 30.0], "elements": "O O Si O O O O O O Si Si O Si Si Si O O O Si O O O Si O O O Si Si O O Si O O O Si O Si O O Si O O O O O Si O Si O Si Si O O Si Si Si O O O O O Si O O O O Si Si O O O O Hf O O Hf Hf O O Hf O O O Hf O O O O O O O O O Hf O O O Hf Hf O O Hf O Hf O O Hf O Hf O Hf O O O Hf O Hf Hf O O O O O Hf Hf O Hf Hf Hf Hf O O O O O O Hf O O O O Hf O O O Nb O O W W O O O O O O O O Nb W O O O O O O W O W O O O W O O", "tags": "0111101110000010111110111110000101101110001000100110001101101110110101012112212111112221121122221122211112222121211112222211211211111122112222221111111111111111111111111111111", "positions_angstrom": [[4.499, 5.243, 7.826], [1.599, 2.08, 9.57], [6.684, 1.494, 11.011], [2.476, 9.324, 13.69], [3.02, 4.686, 16.405], [5.368, 9.921, 7.656], [9.265, 4.059, 11.94], [9.505, 9.187, 11.774], [7.995, 6.057, 10.915], [0.792, 3.009, 8.477], [7.914, 2.068, 6.203], [8.447, 5.785, 8.336], [2.76, 0.124, 5.462], [0.438, 2.083, 5.692], [7.936, 6.775, 9.491], [2.792, 8.955, 5.049], [7.362, 0.328, 11.879], [9.06, 8.002, 9.531], [3.962, 8.944, 13.212], [7.119, 8.3, 12.612], [0.181, 10.237, 9.685], [0.823, 3.657, 5.308], [2.897, 8.261, 10.351], [5.949, 0.948, 9.68], [8.541, 9.907, 14.128], [7.745, 2.572, 10.478], [0.843, 0.982, 10.528], [3.788, 9.513, 7.85], [1.086, 4.467, 7.758], [6.609, 2.054, 5.198], [2.963, 7.455, 5.88], [3.586, 6.881, 9.778], [4.731, 3.863, 5.572], [5.574, 2.346, 11.904], [4.874, 6.065, 9.229], [4.02, 1.155, 5.044], [0.22, 6.666, 14.08], [3.799, 8.623, 11.647], [4.902, 10.189, 13.749], [8.201, 5.135, 6.879], [9.337, 1.757, 5.449], [6.716, 5.608, 6.31], [10.116, 1.718, 11.299], [8.079, 3.522, 6.907], [2.84, 0.066, 7.082], [6.01, 0.874, 8.072], [6.285, 6.936, 9.194], [5.057, 2.26, 5.73], [9.622, 5.495, 6.109], [9.285, 2.979, 10.75], [4.198, 0.836, 14.744], [3.342, 8.028, 7.357], [1.396, 0.926, 5.002], [5.08, 5.308, 6.297], [1.824, 0.287, 13.34], [8.682, 5.525, 12.271], [7.493, 1.018, 7.393], [1.768, 0.4, 11.714], [5.098, 4.906, 10.418], [1.676, 6.366, 5.896], [1.252, 8.076, 10.525], [8.136, 9.572, 12.569], [9.935, 3.402, 9.327], [4.261, 6.503, 5.499], [3.281, 9.502, 9.381], [7.539, 5.592, 13.417], [0.707, 5.04, 6.246], [10.251, 8.811, 10.366], [0.707, 1.94, 7.274], [2.932, 3.425, 11.463], [5.08, 1.998, 7.343], [9.342, 4.68, 17.775], [9.084, 4.674, 23.459], [7.477, 2.736, 19.468], [9.721, 0.613, 16.551], [3.832, 2.088, 24.564], [7.332, 2.089, 24.566], [7.451, 3.826, 16.191], [5.581, 6.037, 24.939], [5.817, 9.057, 19.648], [2.188, 10.235, 21.348], [5.381, 7.459, 20.838], [9.09, 7.474, 21.156], [3.428, 5.951, 14.997], [0.328, 8.811, 23.183], [9.085, 3.232, 24.988], [3.832, 8.81, 23.18], [5.635, 4.907, 21.271], [5.519, 5.799, 15.603], [3.836, 6.089, 22.981], [6.81, 5.172, 19.002], [3.62, 5.795, 19.122], [7.326, 8.809, 23.181], [9.077, 9.923, 23.466], [7.33, 6.09, 22.981], [9.078, 0.789, 24.939], [2.127, 5.092, 21.455], [0.346, 6.324, 20.89], [5.58, 9.927, 23.469], [7.337, 3.56, 23.173], [2.081, 3.23, 24.982], [0.542, 0.939, 20.843], [5.614, 2.208, 21.255], [3.787, 2.063, 17.253], [8.96, 4.928, 21.1], [0.333, 6.091, 22.979], [5.585, 4.677, 23.458], [5.581, 0.792, 24.945], [0.329, 7.334, 24.569], [9.103, 10.171, 21.372], [3.831, 7.335, 24.569], [4.506, 9.073, 18.2], [9.076, 8.478, 24.993], [7.447, 10.326, 19.421], [9.378, 3.628, 19.583], [1.849, 7.575, 20.93], [7.208, 6.314, 20.758], [0.331, 2.087, 24.563], [2.08, 6.035, 24.935], [3.835, 3.559, 23.171], [2.08, 0.788, 24.936], [0.328, 0.84, 22.98], [4.645, 1.638, 19.051], [7.467, 1.208, 20.918], [7.327, 7.334, 24.57], [7.72, 6.402, 17.014], [5.652, 3.527, 19.707], [2.08, 9.922, 23.464], [9.054, 8.937, 19.723], [3.487, 6.533, 21.012], [5.463, 10.17, 21.262], [9.325, 2.174, 21.048], [2.09, 2.2, 20.892], [9.92, 7.225, 18.792], [3.838, 0.84, 22.982], [2.08, 8.478, 24.992], [3.715, 1.122, 20.913], [2.021, 8.114, 18.435], [7.328, 0.84, 22.982], [0.333, 3.56, 23.169], [5.578, 8.481, 24.998], [2.084, 4.674, 23.458], [9.081, 6.037, 24.937], [5.583, 3.234, 24.984], [3.746, 0.124, 16.155], [6.492, 7.126, 14.041], [4.542, 7.532, 13.811], [0.148, 2.163, 18.827], [9.96, 9.651, 15.318], [0.774, 0.936, 17.58], [1.212, 9.755, 16.471], [2.668, 3.245, 18.532], [9.757, 6.097, 15.256], [5.187, 3.766, 17.663], [0.075, 10.202, 19.169], [2.926, 1.364, 13.847], [7.346, 7.813, 19.336], [0.979, 6.06, 17.099], [2.244, 4.952, 18.202], [4.51, 3.882, 11.833], [1.689, 2.037, 16.529], [4.849, 2.135, 15.426], [2.458, 0.393, 18.302], [7.056, 8.084, 15.307], [4.344, 4.821, 13.329], [0.447, 0.373, 14.133], [2.884, 9.004, 17.279], [9.956, 6.43, 12.671], [9.666, 6.346, 17.157], [3.213, 7.685, 16.082], [9.422, 8.41, 16.512], [0.231, 8.275, 14.327], [6.512, 4.986, 16.968], [0.66, 4.861, 19.46], [1.711, 6.09, 14.041]]}, "structure_after_r2SCAN": {"cell_angstrom": [10.5, 10.5, 30.0], "elements": "O O Si O O O O O O Si Si O Si Si Si O O O Si O O O Si O O O Si Si O O Si O O O Si O Si O O Si O O O O O Si O Si O Si Si O O Si Si Si O O O O O Si O O O O Si Si O O O O Hf O O Hf Hf O O Hf O O O Hf O O O O O O O O O Hf O O O Hf Hf O O Hf O Hf O O Hf O Hf O Hf O O O Hf O Hf Hf O O O O O Hf Hf O Hf Hf Hf Hf O O O O O O Hf O O O O Hf O O O Nb O O W W O O O O O O O O Nb W O O O O O O W O W O O O W O O", "tags": "0111101110000010111110111110000101101110001000100110001101101110110101012112212111112221121122221122211112222121211112222211211211111122112222221111111111111111111111111111111", "positions_angstrom": [[4.499, 5.243, 7.826], [1.637, 2.092, 9.544], [6.734, 1.454, 11.012], [2.667, 9.305, 13.629], [3.28, 4.558, 16.294], [5.368, 9.921, 7.656], [9.323, 4.023, 11.948], [9.593, 9.208, 11.753], [8.058, 6.018, 10.922], [0.792, 3.009, 8.477], [7.914, 2.068, 6.203], [8.447, 5.785, 8.336], [2.76, 0.124, 5.462], [0.438, 2.083, 5.692], [7.971, 6.762, 9.517], [2.792, 8.955, 5.049], [7.432, 0.299, 11.867], [9.107, 7.982, 9.543], [4.139, 8.887, 13.146], [7.264, 8.286, 12.643], [0.254, 10.221, 9.658], [0.823, 3.657, 5.308], [2.951, 8.242, 10.341], [5.988, 0.928, 9.675], [8.707, 9.943, 14.107], [7.79, 2.541, 10.492], [0.917, 0.967, 10.505], [3.788, 9.513, 7.85], [1.086, 4.467, 7.758], [6.609, 2.054, 5.198], [2.963, 7.455, 5.88], [3.608, 6.859, 9.745], [4.731, 3.863, 5.572], [5.596, 2.281, 11.884], [4.904, 6.043, 9.235], [4.02, 1.155, 5.044], [0.437, 6.664, 13.921], [3.926, 8.57, 11.586], [5.109, 10.119, 13.642], [8.201, 5.135, 6.879], [9.337, 1.757, 5.449], [6.716, 5.608, 6.31], [10.185, 1.686, 11.279], [8.079, 3.522, 6.907], [2.84, 0.066, 7.082], [6.01, 0.874, 8.072], [6.312, 6.912, 9.225], [5.057, 2.26, 5.73], [9.622, 5.495, 6.109], [9.33, 2.944, 10.765], [4.434, 0.765, 14.655], [3.342, 8.028, 7.357], [1.396, 0.926, 5.002], [5.08, 5.308, 6.297], [2.026, 0.272, 13.275], [8.815, 5.52, 12.263], [7.493, 1.018, 7.393], [1.898, 0.402, 11.65], [5.11, 4.855, 10.394], [1.676, 6.366, 5.896], [1.313, 8.066, 10.527], [8.242, 9.578, 12.579], [9.943, 3.386, 9.326], [4.261, 6.503, 5.499], [3.298, 9.502, 9.377], [7.757, 5.647, 13.469], [0.707, 5.04, 6.246], [10.316, 8.8, 10.356], [0.707, 1.94, 7.274], [2.942, 3.413, 11.498], [5.08, 1.998, 7.343], [9.64, 4.548, 17.604], [9.422, 4.526, 23.362], [7.792, 2.563, 19.355], [9.934, 0.573, 16.468], [4.17, 1.94, 24.468], [7.67, 1.94, 24.47], [7.65, 3.766, 15.964], [5.919, 5.889, 24.843], [6.12, 8.916, 19.557], [2.511, 10.099, 21.241], [5.713, 7.325, 20.753], [9.464, 7.347, 21.026], [3.603, 5.913, 14.955], [0.666, 8.663, 23.086], [9.423, 3.084, 24.892], [4.17, 8.662, 23.083], [5.937, 4.775, 21.155], [5.71, 5.774, 15.56], [4.174, 5.94, 22.884], [7.188, 5.007, 18.909], [3.924, 5.71, 18.969], [7.664, 8.661, 23.085], [9.414, 9.775, 23.369], [7.668, 5.942, 22.884], [9.415, 0.64, 24.842], [2.466, 4.935, 21.34], [0.71, 6.194, 20.822], [5.918, 9.779, 23.372], [7.674, 3.412, 23.076], [2.419, 3.082, 24.886], [0.871, 0.817, 20.762], [5.95, 2.062, 21.152], [4.038, 1.977, 17.159], [9.277, 4.797, 21.016], [0.67, 5.943, 22.883], [5.922, 4.528, 23.361], [5.918, 0.644, 24.849], [0.667, 7.186, 24.472], [9.427, 10.04, 21.272], [4.168, 7.186, 24.472], [4.704, 8.973, 18.194], [9.414, 8.33, 24.897], [7.75, 10.187, 19.327], [9.633, 3.541, 19.457], [2.233, 7.418, 20.809], [7.538, 6.178, 20.66], [0.668, 1.939, 24.466], [2.418, 5.887, 24.839], [4.172, 3.411, 23.074], [2.418, 0.64, 24.839], [0.666, 0.692, 22.883], [4.912, 1.538, 18.952], [7.812, 1.066, 20.822], [7.664, 7.186, 24.473], [7.986, 6.285, 16.877], [5.987, 3.372, 19.607], [2.418, 9.774, 23.367], [9.36, 8.82, 19.609], [3.854, 6.349, 20.899], [5.792, 10.018, 21.166], [9.665, 2.059, 20.916], [2.417, 2.063, 20.783], [10.165, 7.138, 18.594], [4.176, 0.692, 22.885], [2.418, 8.329, 24.895], [4.038, 0.981, 20.827], [2.187, 8.055, 18.345], [7.665, 0.692, 22.886], [0.67, 3.412, 23.072], [5.915, 8.333, 24.901], [2.422, 4.526, 23.361], [9.418, 5.889, 24.841], [5.921, 3.086, 24.887], [3.998, 0.036, 16.058], [6.664, 7.148, 14.116], [4.722, 7.477, 13.736], [0.427, 2.134, 18.663], [10.181, 9.611, 15.223], [1.004, 0.874, 17.458], [1.435, 9.681, 16.355], [2.931, 3.151, 18.43], [10.021, 6.043, 15.104], [5.483, 3.668, 17.589], [0.338, 10.151, 19.052], [3.167, 1.321, 13.755], [7.658, 7.677, 19.261], [1.27, 5.959, 16.944], [2.52, 4.86, 18.099], [4.547, 3.819, 11.811], [1.951, 1.939, 16.395], [5.096, 2.058, 15.33], [2.704, 0.323, 18.184], [7.142, 8.174, 15.369], [4.505, 4.76, 13.3], [0.652, 0.373, 14.065], [3.102, 8.956, 17.239], [10.156, 6.384, 12.524], [9.956, 6.22, 17.009], [3.445, 7.64, 16.029], [9.654, 8.328, 16.353], [0.395, 8.278, 14.127], [6.767, 4.892, 16.849], [0.934, 4.792, 19.338], [1.944, 6.124, 13.909]]}, "run_times": ["melt and quench of 2 cells with the learned potential PET-MAD, 64 runs (175 atoms): 2,221 to 6,387 s each on 4 vCPUs (AMD EPYC, Intel Xeon).", "r²SCAN relaxation, 128 runs (175 atoms): 112 to 1,471 s each on 16 vCPUs (AMD EPYC, Intel Xeon).", "HSE06 single point, 4 runs (175 atoms): 628 to 1,194 s each on 16 vCPUs (AMD EPYC, Intel Xeon)."]}